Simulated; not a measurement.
{"property": "capture of carriers at a defect's level", "host": "α-quartz SiO₂", "formula": "SiO2", "space_group": "P3_221", "defect": "Sn on a site of Si next to an interstitial Cu", "symbol": "Sn_Si–Cu_i", "level": "(0/-1)", "method": "Every value is calculated by DFT, and not measured, in our plane-wave PAW DFT code. Each is under its method's name: the screened hybrid HSE06; DD-r²SCAN, which is r²SCAN with a share of 1/ε∞ = 0.417 of unscreened exact exchange; the middle-range hybrid HISS; or plain r²SCAN, whose gap is too narrow. The cell has 144 sites, on r²SCAN's lattice, with one mean-value k-point and smooth cutoffs centred on 510 eV (HSE06 and HISS) and 540 eV (DD-r²SCAN and r²SCAN). Each charge's start came from a search of many sites, shapes and spins in r²SCAN and HSE06, on an earlier build. HSE06 relaxed those starts. To find two states that a downhill path joins, one charge's structure is then given the other charge and relaxed. Each method relaxed both states at those spins, and followed each along the line through the minima, with closed shells kept unpolarised. Lower electronic states were searched for at both minima's structures, and not at the other points. The points take a looser SCF tolerance than the default, which moved a test's energy by under 0.2 meV. Where the carrier leaves its orbital on the defect, the difference of the two curves is extended as a straight line. Levels have Kumagai and Oba's correction (Phys. Rev. B 89, 195205), and count from that method's own band edges. The ions beyond the cell are added, as a second vibration that a point charge displaces, to the relaxation energies, Huang–Rhys factors, light, barriers and cross-sections. Cross-sections follow Alkauskas, Yan and Van de Walle (Phys. Rev. B 90, 075202), on each method's anharmonic curves. All take HSE06's electron–phonon coupling with the bands within 26 meV of the edge, uncorrected for the cell's charge, and a point charge's Sommerfeld factor at HSE06's harmonic mean mass. That analysis is by our own code. There is no spin–orbit coupling, dispersion term, vibrational entropy or narrowing of the gap by vibrations.", "lab_check": {"result": "This kind missed most of the marks that were set before it was compared with measurements. Only its levels passed. The figures are HSE06's, mostly for Si, Ge and GaN, and no gate oxide or silicon nitride was checked.", "levels": "Passed in HSE06 and DD-r²SCAN, and missed in the other two. 55 of 57 were found, and missed by 0.13 eV on average (10% of the gap), and by up to 0.67. DD-r²SCAN's missed by 0.13, HISS's by 0.18 and r²SCAN's by 0.28. Differences within a host missed by 0.14 eV, which is 90% of their mean size, though those over 0.2 eV had the right sign in 93% of pairs. The only three in oxides (Ga₂O₃ and ZnO) were all about 0.4 eV too shallow (34 to 71% of their depth). HSE06's gaps of GaN and AlN are 8% too narrow, and the other hybrids' 5 to 16% too wide. Oxides' gaps may be further off.", "relaxation_energies": "Missed. 20 were too large by 0.17 eV on average (53% of the measured mean), as an offset and not a factor, and the other hybrids' were larger still. In GaN about 0.07 eV of that comes from how the measured ones are defined. Changes within a host were good to 28%, and those over 0.1 eV had the right sign in 96% of pairs. Ten phonon energies were 37% too low, largely as they leave out the ions beyond the cell.", "light": "Missed. All 16 energies were too low, by 0.45 eV on average (17%; DD-r²SCAN's missed by 12% and HISS's by 11%) and by up to 1.3 in ZnO, though changes over 0.2 eV within a host all had the right sign. Ten widths in GaN were within 11% on average, but their order was unreliable.", "cross_sections": "Missed badly. 30 of 44 got a value. The 16 that release under three times their relaxation energy were off by a median factor of 10, and by up to 10⁵. The other 14 were off by a median factor of about 6,000, and by up to 10¹⁰ or more, nearly all too low, as were all 7 at attractive centres.", "barriers": "Missed. The cross-sections' own had a value for only 11, which missed by 0.02 eV on average, or as much as their size. Of the 16 classical barriers on the curves, 8 were under 0.1 eV, and the rest were 0.12 to 2.3 eV. So a high barrier or a small cross-section here doesn't show that the real capture is slow."}, "known_error": "A random sample, of 69 levels of 25 defects, was repeated in HSE06 in a cell about twice as large, at one k-point. In gaps over 2 eV the levels moved by 0.3% of the gap on average, the relaxation energies by 1.5% of their mean and the barriers by 5% of theirs. In narrower gaps those were 1.3%, 7% and 27%, the last mostly in a few cases. Cross-sections typically moved under twofold, but at worst by over 10⁵ (in Ge). By the later, fuller set of those repeats, about one in nine distances between the minima, and one in seven Huang–Rhys factors, moved by 10% or more. Searching 26 crossings in all coordinates changed their barriers by about 20% of their mean, and lowered 5 by over 0.1 eV. In a small cell, VASP's HSE06 repeated 172 sums of the two relaxation energies to 0.3% of their mean in the wider gaps, and to 0.5% in the narrower. In one more it ended in another electronic state, and was 55% higher. A barrier that rests on an extended curve is rough. Searching 61 defects again, with three times the random moves, found a lower state at 7 of their 183 stable charges (4%).", "definitions": "Q is the mass-weighted distance along the straight line from the higher charge's minimum (x = 0) to the lower's (x = 1). A charge's relaxation energy is its energy at the other's structure above its own minimum. Its phonon energy is from the cell's curvature along Q about that minimum, and its Huang–Rhys factor counts the phonons in its relaxation. A barrier on the curves is the least classical energy at which the two states meet, with the carrier at its band's edge. Tunnelling or a crossing off the line can make a real activation energy far lower, and a repulsive centre's field adds to it. Marcus's is (released − λ)²/4λ, for the mean relaxation energy λ, where the two are within twofold. A capture is inverted if it releases more than the final charge's relaxation energy. Light's energies are vertical ones, between the level and that band's edge. They're given where they lie in the gap and both charges keep the carrier on the defect, and don't show that it glows. A width is at half height, for a Gaussian. It takes one vibration along the line for all those in the cell, and so is narrower than they would give wherever soft and stiff ones both take part. A cross-section is for direct capture by many phonons alone, into one final structure, and is the coefficient over √(3kT/m), with the density-of-states mass. It leaves out capture through excited or hydrogen-like states, other vibrations, Auger capture and light, so a real one can be far larger. The carrier is taken to be in its band, though many oxides trap holes by themselves. A host's atom between the sites, with an empty site beside it, has sometimes just swung aside by about 1 Å, with its bonds whole. A small v is a vacancy.", "notes_with_values_in_HSE06_unless_they_name_another_method": ["Some of these results are doubtful; see the notes after them."], "band_gap_eV": {"HSE06": 7.82, "DD-r²SCAN": 10.58, "HISS": 8.97, "r²SCAN": 6.61}, "level_above_valence_band_eV": {"HSE06": 4.93, "DD-r²SCAN": 6.89, "HISS": 5.76, "r²SCAN": 3.9}, "distance_between_the_minima_u½Å": {"HSE06": 11.26, "DD-r²SCAN": 11.38, "HISS": 11.57, "r²SCAN": 11.73}, "longest_move_of_an_atom_Å": {"HSE06": 1.22, "DD-r²SCAN": 1.28, "HISS": 1.27, "r²SCAN": 1.18}, "part_of_each_relaxation_energy_from_ions_beyond_the_cell_eV": 0.33, "states": [{"charge": 0, "net_spin_μB": 1, "structure_in_HSE06": "One Sn lies 0.62 Å from a 4-fold site of Si, with 4 O at 1.96 to 2.11 Å. One Cu lies between the sites, with 4 O at 1.97 to 2.46 Å. Those two atoms are 2.99 Å apart.", "relaxation_energy_eV": {"HSE06": 1.25, "DD-r²SCAN": 1.26, "HISS": 1.46, "r²SCAN": 1.12}, "phonon_energy_meV": {"HSE06": 31, "DD-r²SCAN": 33, "HISS": 32, "r²SCAN": 29}, "Huang_Rhys_factor": {"HSE06": 33.0, "DD-r²SCAN": 31.0, "HISS": 38.0, "r²SCAN": 30.0}}, {"charge": -1, "net_spin_μB": 0, "structure_in_HSE06": "One O lies between the sites, with 2 Si at 1.59 to 1.62 Å. One O lies between the sites, with 1 Si at 1.57 Å and 1 Cu at 1.83 Å. One Sn lies 0.78 Å from a 4-fold site of Si, with 3 O at 2.00 to 2.41 Å and 1 Cu at 2.55 Å. One Cu lies between the sites, with 2 O at 1.83 to 1.85 Å and 1 Sn at 2.55 Å. A 2-fold site of O is empty, 1.29 Å from the O, 1.34 Å from the O and 4.30 Å from the Sn. A 2-fold site of O is empty, 3.53 Å from the O, 1.51 Å from the O and 1.73 Å from the Sn. The two empty sites are 2.62 Å apart.", "relaxation_energy_eV": {"HSE06": 1.79, "DD-r²SCAN": 1.87, "HISS": 1.92, "r²SCAN": 1.81}, "phonon_energy_meV": {"HSE06": 24, "DD-r²SCAN": 25, "HISS": 24, "r²SCAN": 24}, "Huang_Rhys_factor": {"HSE06": 64.0, "DD-r²SCAN": 65.0, "HISS": 68.0, "r²SCAN": 66.0}}], "electron_capture": {"reaction": "Sn_Si–Cu_i(0) + e⁻ → Sn_Si–Cu_i(-1)", "centre": "neutral", "energy_released_eV": {"HSE06": 2.89, "DD-r²SCAN": 3.69, "HISS": 3.22, "r²SCAN": 2.71}, "Marcus's_barrier_eV": {"HSE06": 0.31, "DD-r²SCAN": 0.72, "HISS": 0.34, "r²SCAN": 0.26}, "emitted_light_eV": {"HSE06": 1.1, "DD-r²SCAN": 1.82, "HISS": 1.29, "r²SCAN": 0.9}, "its_width_at_0_K_eV": {"HSE06": 0.53, "DD-r²SCAN": 0.54, "HISS": 0.54, "r²SCAN": 0.52}, "absorbed_light_that_frees_the_carrier_eV": {"HSE06": 4.14, "DD-r²SCAN": 4.95, "HISS": 4.68, "r²SCAN": 3.83}, "doubts_on_the_cross_section": "With the coupling at Sn_Si–Cu_i(0) instead, HSE06 gives 4.3e-18 cm².", "direct_multiphonon_cross_section_at_300_K_cm²": {"HSE06": 2.6e-19, "DD-r²SCAN": 3.4e-23, "HISS": 3.5e-20, "r²SCAN": 1.9e-18}, "its_range_among_the_hybrids_in_decades": 3.9, "in_HSE06": {"coupling_eV_per_u½Å": 0.0013, "coupling_taken_at": "Sn_Si–Cu_i(-1)", "Sommerfeld_factor_at_300_K": 1.0, "coefficient_at_300_K_cm³_per_s": 4.4e-12, "cross_section_cm²": {"150 K": 2.5e-19, "450 K": 3.6e-19}, "its_activation_energy_near_300_K_eV": 0.01}}, "hole_capture": {"reaction": "Sn_Si–Cu_i(-1) + h⁺ → Sn_Si–Cu_i(0)", "centre": "attractive", "energy_released_eV": {"HSE06": 4.93, "DD-r²SCAN": 6.89, "HISS": 5.76, "r²SCAN": 3.9}, "barrier_rests_on_an_extended_curve_in": "DD-r²SCAN", "barrier_on_the_curves_eV": {"HSE06": "over 2.5", "DD-r²SCAN": "over 2.5", "HISS": "over 2.5", "r²SCAN": "over 2.5"}, "Marcus's_barrier_eV": {"HSE06": 1.91, "DD-r²SCAN": "over 2.5", "HISS": 2.44, "r²SCAN": 1.01}, "emitted_light_eV": {"HSE06": 3.68, "DD-r²SCAN": 5.63, "HISS": 4.3, "r²SCAN": 2.77}, "its_width_at_0_K_eV": {"HSE06": 0.48, "r²SCAN": 0.48}, "absorbed_light_that_frees_the_carrier_eV": {"HSE06": 6.72, "DD-r²SCAN": 8.76, "HISS": 7.68, "r²SCAN": 5.71}, "doubts_on_the_cross_section": "In HSE06 the capture releases over three times its relaxation energy, where one vibration gives far too little, and other routes usually take over. An attractive centre often captures much faster through its hydrogen-like states.", "direct_multiphonon_cross_section_at_300_K_cm²": {"HSE06": "under 1e-24", "DD-r²SCAN": "under 1e-24", "HISS": "under 1e-24", "r²SCAN": "under 1e-24"}, "in_HSE06": {"coupling_eV_per_u½Å": 0.018, "coupling_taken_at": "Sn_Si–Cu_i(0)", "Sommerfeld_factor_at_300_K": 63.0}}, "agreement_between_methods": {"the_level_lies": {"in the gap's upper half": "HSE06, DD-r²SCAN, HISS and r²SCAN"}, "the_lower_barrier_on_the_curves_is": {"the electron's": "HSE06, DD-r²SCAN, HISS and r²SCAN"}, "the_electron's_capture_is": {"inverted": "HSE06, DD-r²SCAN, HISS and r²SCAN"}, "the_hole's_capture_is": {"inverted": "HSE06, DD-r²SCAN, HISS and r²SCAN"}, "range_of_λ_among_the_hybrids_as_percent_of_its_mean": 11}, "atoms_in_HSE06": {"orbital_that_takes_the_carrier": "By Löwdin's projections at x = 0.5 and one k-point, which can make like atoms differ, it has 34% on Sn1 (mostly s), 28% on Cu1 (mostly d), 16% on O5 (mostly p), 8% on O3 (mostly p) and 7% on O1 (mostly p), and 0% on the half of the atoms that is furthest from the defect.", "bonds_and_near_distances_that_change_most_Å_from_0_to_-1": ["O5–Sn1 2.113 → 3.234", "O4–Cu1 1.977 → 2.542", "Sn1–Cu1 2.994 → 2.546", "O2–Sn1 2.100 → 2.409", "O5–Cu1 2.048 → 1.828", "O2–Cu1 1.968 → 1.853"], "columns": "atom | place at x = 0, in Å from the defect's middle | move to x = 1, in Å | moments at x = 0 and 1, in μB | Bader charges likewise", "nearest_atoms": ["Sn1 | 0.80 1.24 0.26 | -0.13 0.09 0.16 | 0.46 0.00 | 2.02 1.42", "Cu1 | -0.80 -1.24 -0.26 | 0.50 0.22 0.48 | 0.01 0.00 | 0.72 0.66", "O1 | 2.72 1.02 0.56 | -0.05 0.08 -0.09 | 0.09 0.00 | -1.50 -1.54", "O2 | 0.79 -0.39 -1.06 | -0.07 -0.04 -0.16 | 0.01 0.00 | -1.52 -1.51", "O3 | 0.52 2.46 -1.26 | 0.04 0.04 0.07 | 0.14 0.00 | -1.49 -1.53", "O4 | -2.38 -2.37 -0.63 | 0.03 0.09 0.03 | 0.00 0.00 | -1.65 -1.68", "O5 | -0.42 -0.08 1.38 | -0.71 -0.88 0.46 | 0.15 0.00 | -1.49 -1.52", "O6 | -2.52 -0.99 2.55 | -0.82 0.60 0.42 | 0.01 0.00 | -1.68 -1.68", "O7 | -4.31 -0.51 4.38 | -0.30 -0.37 0.64 | 0.00 0.00 | -1.68 -1.67"]}, "curves_in_HSE06": {"columns": "x | Q in u½Å | the cell's energy in eV above its own minimum, of Sn_Si–Cu_i(0) | of Sn_Si–Cu_i(-1). Brackets mark a point that the curve leaves out, as one charge's electrons are changing their state there or before it, and a dash one that wasn't obtained.", "points": ["-0.35 | -3.96 | 2.646 | 5.289", "-0.27 | -3.07 | 1.437 | 3.905", "-0.19 | -2.15 | 0.632 | 2.851", "-0.11 | -1.26 | 0.198 | 2.126", "0.00 | 0.00 | 0.000 | 1.458", "0.10 | 1.13 | 0.121 | 1.136", "0.20 | 2.25 | 0.417 | 0.989", "0.30 | 3.38 | 0.787 | 0.941", "0.40 | 4.50 | 1.114 | 0.914", "0.50 | 5.63 | 1.283 | 0.848", "0.60 | 6.75 | 1.281 | 0.710", "0.70 | 7.88 | 1.156 | 0.505", "0.80 | 9.01 | 0.996 | 0.273", "0.90 | 10.13 | 0.889 | 0.080", "1.00 | 11.26 | 0.916 | 0.000", "1.14 | 12.80 | 1.291 | 0.194", "1.24 | 13.93 | 1.870 | 0.619", "1.35 | 15.18 | 2.850 | 1.410", "1.46 | 16.49 | 4.254 | 2.604"]}, "host_crystal": {"primitive_cell_Å": ["4.9192 0.0000 0.0000", "-2.4596 4.2602 0.0000", "0.0000 0.0000 5.4160"], "supercell_matrix": [[-2, 1, 0], [-2, -3, 0], [2, 1, 2]], "nearest_image_Å": 13, "means_over_directions_in_r²SCAN": {"optical_permittivity": 2.4, "static_permittivity": 4.5, "mean_longitudinal_optical_phonon_meV": 124}, "masses_of_one_band_and_valley_in_HSE06": {"electron": {"density_of_states": 0.49, "harmonic_mean": 0.49}, "hole": {"density_of_states": 4.2, "harmonic_mean": 3.0}}}, "notes_on_the_results": {"notes_with_values_in_HSE06_unless_they_name_another_method": ["Sn_Si–Cu_i(0) is never the lowest charge (a negative U), by at least 0.26 eV: +1 and -1 are equal at 4.55 eV from the valence band's edge.", "This Sn_Si–Cu_i(-1) lies 0.64 eV above the lowest that was found at that charge, and so is metastable. The level between the two charges' lowest states is at 4.29 eV from the valence band's edge.", "In HSE06, HISS and r²SCAN a curve has a hump between the minima, so the straight line is a poor path, and its barriers, phonon energies and cross-sections may be far off.", "In DD-r²SCAN the carrier changes its orbital on the defect between the minima. The curves keep to one orbital, so barriers beyond that change are less sure.", "In DD-r²SCAN an atom moves by over 0.6 Å, so one straight vibration describes the change only roughly.", "In r²SCAN the bound on the hole's barrier holds only on this straight line. Two parabolas with the mean relaxation energy would cross at under half that height, so a bent path may be far lower.", "A level that involves a strongly relaxed state can depend on the cell. "]}, "run_times": ["HSE06 relaxation and search for lower electronic states in our DFT code, 4 runs (145 atoms): 27 to 38 s each on one H100.", "HSE06 in our DFT code: both charges' relaxations, the points of both curves, and the searches for lower electronic states (145 atoms): 187 s on one H100.", "HSE06 relaxation of the perfect supercell, and band edges in the primitive cell, in our DFT code (144 atoms): 15 s on one H200.", "HSE06 electron–phonon couplings with the band edges in our DFT code (145 atoms): 134 s on one H100.", "DD-r²SCAN in our DFT code: both charges' relaxations, the points of both curves, and the searches for lower electronic states (145 atoms): 281 s on one H100.", "DD-r²SCAN relaxation of the perfect supercell, and band edges in the primitive cell, in our DFT code (144 atoms): 14 s on one H200.", "HISS in our DFT code: both charges' relaxations, the points of both curves, and the searches for lower electronic states (145 atoms): 247 s on one H100.", "HISS relaxation of the perfect supercell, and band edges in the primitive cell, in our DFT code (144 atoms): 24 s on one H200.", "r²SCAN in our DFT code: both charges' relaxations, the points of both curves, and the searches for lower electronic states (145 atoms): 841 s on 32 vCPUs (AMD EPYC 9755).", "r²SCAN relaxation of the perfect supercell, and band edges in the primitive cell, in our DFT code (144 atoms): 10 s on 32 vCPUs (AMD EPYC)."]}